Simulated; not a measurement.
{"formula": "PtAl", "space_group": "P2_13", "property": "relaxed structure and ground state", "method": {"name": "BLYP", "program": "dft", "in_general": "The crystal is relaxed with density functional theory in a plane-wave PAW code, using BLYP, a GGA functional, with spin. DFT starts from a learned potential's guess (PET-MAD or PET-OMat) where that lies near the starting structure, and from the starting structure too where the guess goes far. A few collinear magnetic orders are tried wherever a moment survives, and the relaxation keeps the starting symmetry unless such an order lowers it. All this is at 0 K, for perfectly ordered crystals, without zero-point energy, spin–orbit coupling, a Hubbard U or long-range dispersion forces."}, "values": {"volume_Å3_per_atom": 15.49, "density_g_per_cm3": 11.9, "formation_energy_eV_per_atom": -1.069, "band_gap_eV": 0.0, "magnetic_order": "none"}, "structure": {"cell": {"a": 4.986}, "sites": [["Pt", "4a", 0.0893, 0.0893, 0.0893], ["Al", "4a", 0.4078, 0.4078, 0.4078]], "relaxed_in": "BLYP", "starting_structure": "a calculated one from the Materials Project", "before_relaxation": {"space_group": "P2_13", "cell": {"a": 4.879}, "sites": [["Pt", "4a", 0.0949, 0.0949, 0.0949], ["Al", "4a", 0.406, 0.406, 0.406]]}}, "notes_on_the_results": {"notes": ["Relaxed PtAl: space group P2_13, 8 atoms in the primitive cell, 15.49 Å³ per atom, 11.90 g/cm³", "Neighbours: Pt has 7 Al (3 at 2.64, 3 at 2.67 and 1 at 2.75 Å) and 6 Pt at 3.09 Å. Al has 7 Pt (3 at 2.64, 3 at 2.67 and 1 at 2.75 Å) and 6 Al at 3.09 Å.", "Formation energy: −1.069 eV per atom, from fcc Pt (space group Fm-3m) and fcc Al (space group Fm-3m).", "Magnetism: no moments. No lower state came from starting with parallel spins.", "Band gap (BLYP): none, so it is a metal. Its electrons could fill whole bands, but these overlap the next by at least 1.31 eV. The density of states at the Fermi level, averaged over about 0.1 eV, is 0.22 per eV per atom."]}, "run_times": {"this_calculation": ["BLYP single point, 5 runs (8 atoms): from 5 s (250 k-points, light settings) to 10 s (5×5×5 k-mesh, spin-polarised) on 4 vCPUs (Intel Xeon), summing to 38 s.", "BLYP relaxation (8 atoms, 432 k-points, 5 steps): 12 s on 4 vCPUs (Intel Xeon).", "BLYP single point with band energies (8 atoms, 432 k-points, bands at 139 k-points): 19 s on 4 vCPUs (Intel Xeon).", "Together these used 4.6 vCPU-minutes."]}}